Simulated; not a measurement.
{"formula": "AgSbO3", "space_group": "Fd-3m", "property": "relaxed structure and ground state", "method": {"name": "r²SCAN", "program": "dft", "spin_orbit_shift_from": {"band gap": "r²SCAN+SOC", "formation energy": "r²SCAN+SOC"}, "in_general": "The crystal is relaxed with density functional theory in a plane-wave PAW code, using r²SCAN, a meta-GGA functional, with spin. DFT starts from a learned potential's guess (PET-MAD or PET-OMat) where that lies near the starting structure, and from the starting structure too where the guess goes far. A few collinear magnetic orders are tried wherever a moment survives, and the relaxation keeps the starting symmetry unless such an order lowers it. All this is at 0 K, for perfectly ordered crystals, without zero-point energy, spin–orbit coupling, a Hubbard U or long-range dispersion forces."}, "structure": {"origin_choice": 2, "cell": {"a": 10.285}, "sites": [["Ag", "16c", 0, 0, 0], ["Sb", "16d", 0.5, 0.5, 0.5], ["O", "48f", 0.4257, 0.125, 0.125]], "relaxed_in": "r²SCAN", "starting_structure": "a measured one from the Crystallography Open Database", "before_relaxation": {"space_group": "Fd-3m", "origin_choice": 2, "cell": {"a": 10.244}, "sites": [["Ag", "16c", 0, 0, 0], ["Sb", "16d", 0.5, 0.5, 0.5], ["O", "48f", 0.426, 0.125, 0.125]]}}, "values": {"volume_Å3_per_atom": 13.6, "density_g_per_cm3": 6.78, "formation_energy_eV_per_atom": -1.151, "cohesive_energy_eV_per_atom": 3.94, "band_gap_eV": 0.95, "least_direct_gap_eV": 0.95, "formation_energy_with_spin_orbit_eV_per_atom": -1.14, "band_gap_with_spin_orbit_eV": 0.82, "magnetic_order": "none"}, "measured": ["Measured at 298 K: a = 10.244 Å (Laurita et al., Inorganic Chemistry, 2013; COD 4336321). The relaxed volume is 1.2% larger. In the measured cell, the relaxed fractional coordinates put every atom within 0.01 Å of its measured place."], "notes_on_the_results": {"notes": ["Relaxed AgSbO₃: space group Fd-3m, 20 atoms in the primitive cell, 13.60 Å³ per atom, 6.78 g/cm³", "Neighbours: Ag has 6 O at 2.56 Å. Sb has 6 O at 1.97 Å [SbO₆ octahedron, angles 85 to 95°]. O has 2 Sb at 1.97 Å (134° apart) and 2 Ag at 2.56 Å. The shortest Ag–Ag distance is 3.64 Å, Ag–Sb 3.64 Å and Sb–Sb 3.64 Å.", "Formation energy: −1.151 eV per atom, from fcc Ag (space group Fm-3m), rhombohedral Sb (space group R-3m) and O₂ molecules.", "Magnetism: no moments. No lower state came from starting with parallel or opposed spins.", "Band gap (r²SCAN): 0.95 eV, direct, at Γ.", "Band gap in r²SCAN, with spin–orbit coupling: 0.82 eV, against 0.95 eV without it. With it the gap is direct, or nearly so.", "In r²SCAN the coupling raises the formation energy by 0.011 eV per atom, to −1.140."]}, "run_times": {"this_calculation": ["r²SCAN single point, 5 runs (20 atoms): from 5 s (4×4×4 k-mesh) to 12 s (6×6×6 k-mesh) on 4 vCPUs, summing to 41 s.", "r²SCAN relaxation, 2 runs (20 atoms): 9 s (4×4×4 k-mesh, 6 steps) and 9 s (5×5×5 k-mesh, 2 steps) on 4 vCPUs.", "r²SCAN single point with band energies (20 atoms, 5×5×5 k-mesh, bands at 32 k-points): 7 s on 16 vCPUs (AMD EPYC).", "r²SCAN single point with band energies (20 atoms, 5×5×5 k-mesh, bands at 12 k-points): 10 s on 4 vCPUs (Intel Xeon 6975P-C).", "r²SCAN+SOC single point with band energies (20 atoms, 4×4×4 k-mesh, bands at 6 k-points): 9 s on 16 vCPUs (AMD EPYC).", "r²SCAN+SOC single point with band energies (20 atoms, 4×4×4 k-mesh, with a search for the band edges over many further k-points): 3 s on one H100 GPU.", "Together these used 8.9 vCPU-minutes and 3 s of an H100."]}}